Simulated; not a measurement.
{"formula": "HfMoAg", "space_group": "P4/nmm", "property": "relaxed structure and formation energy", "method": {"name": "r²SCAN", "program": "dft", "known_error": "On alloys and other crystals with few anions or none in our tests, it missed measured formation enthalpies by 0.05 eV per atom and volumes by 1.5% on average. Its competing phases and elements may have used any of our builds. Put on one zero, their energies agreed within 0.13 meV per atom in nine of ten, but about one magnetic run in fifty ended in another state."}, "notes": ["A learned potential took the relaxation's first steps, and DFT finished it. No distortion of lower symmetry was looked for, except any that an order of spins or orbitals brings, so the crystal may be unstable against one.", "The values with spin–orbit coupling rest on a further run, with no atom moved. All the others leave it out.", "The hull is built from a list of measured and predicted phases of these elements, in the same method. Most of those were relaxed by a learned potential and then loosely by DFT, which in a few left the potential's cell as it was.", "In our tests the cohesive energies of 22 transition metals missed by 0.4 eV per atom on average, and a compound carries its elements' errors in proportion.", "The states at the Fermi level are averaged over about 0.1 eV.", "The formation energy is relative to hcp Hf, bcc Mo and fcc Ag.", "Our list of phases has no other structure of this formula, so none was compared."], "structure": {"origin_choice": 2, "cell": {"a": 3.309, "c": 9.772}, "sites": [["Hf", "2c", 0.25, 0.25, 0.2468], ["Mo", "2c", 0.25, 0.25, 0.9238], ["Ag", "2c", 0.25, 0.25, 0.5795]], "relaxed_in": "r²SCAN", "before_relaxation": {"source": "a calculated one from the Alexandria database", "space_group": "P4/nmm", "origin_choice": 2, "cell": {"a": 3.336, "c": 9.76}, "sites": [["Hf", "2c", 0.25, 0.25, 0.2459], ["Mo", "2c", 0.25, 0.25, 0.9231], ["Ag", "2c", 0.25, 0.25, 0.5804]]}}, "values": {"formation_energy_eV_per_atom": -0.085, "energy_above_hull_meV_per_atom": 35, "cohesive_energy_eV_per_atom": 5.04, "band_gap_eV": 0.0, "states_at_fermi_level_per_eV_per_atom": 0.44, "unenhanced_sommerfeld_coefficient_mJ_per_K2_per_mol_of_atoms": 1.03, "density_g_per_cm3": 11.87, "volume_Å3_per_atom": 17.83, "magnetic_order": "none", "formation_energy_with_spin_orbit_eV_per_atom": -0.088, "band_gap_with_spin_orbit_eV": 0.0, "states_at_fermi_level_with_spin_orbit_per_eV_per_atom": 0.44, "dimensions_of_bonding": 3, "is_polar": false, "nearest_neighbours_Å": {"Mo–Mo": 2.77, "Ag–Ag": 2.81, "Hf–Mo": 2.87}, "neighbours": {"Hf": "5 Mo (4 at 2.87 and 1 at 3.16 Å), 5 Ag (4 at 2.89 and 1 at 3.25 Å) and 4 Hf at 3.31 Å", "Mo": "8 Mo (4 at 2.77 and 4 at 3.31 Å), 5 Hf (4 at 2.87 and 1 at 3.16 Å) and 1 Ag at 3.36 Å", "Ag": "8 Ag (4 at 2.81 and 4 at 3.31 Å), 5 Hf (4 at 2.89 and 1 at 3.25 Å) and 1 Mo at 3.36 Å"}, "lowest_mixture_of_other_formulas": [{"formula": "HfMo2", "space_group": "Fd-3m", "share_of_atoms": 0.5, "formation_energy_eV_per_atom": -0.166, "structure_is_from": "the Materials Project"}, {"formula": "HfAg", "space_group": "P4/nmm", "share_of_atoms": 0.333, "formation_energy_eV_per_atom": -0.11, "structure_is_from": "the Materials Project"}, {"formula": "Ag", "share_of_atoms": 0.167}], "energy_above_that_mixture_meV_per_atom": 35}, "notes_on_the_results": {"notes": ["No lower state came from starting with parallel or opposed spins."]}, "run_times": {"relaxation_and_ground_state": ["The learned potential PET-MAD, first guess at the structure, which DFT may not use (6 atoms): 15 s on 4 vCPUs (AMD EPYC).", "r²SCAN single point, 10 runs: from 8 s (6 atoms, 100 k-points, spin-polarised) to 31 s (12 atoms, 144 k-points, spin-polarised, light settings) on 4 vCPUs (AMD EPYC), summing to 2.6 min.", "r²SCAN single point (12 atoms, 144 k-points, spin-polarised, light settings): 15 s on 16 vCPUs (AMD EPYC).", "r²SCAN relaxation (6 atoms, 384 k-points, 6 steps): 17 s on 4 vCPUs (AMD EPYC).", "r²SCAN single point with band energies (6 atoms, 392 k-points, bands at 205 k-points): 20 s on 4 vCPUs (AMD EPYC).", "r²SCAN single point with density of states (6 atoms, 243 k-points, 1,944-point k-mesh for the density of states): 12 s on 4 vCPUs (AMD EPYC).", "r²SCAN+SOC single point with density of states (6 atoms, 243 k-points, 1,944-point k-mesh for the density of states): 18 s on 16 vCPUs (AMD EPYC).", "Together these used 23 vCPU-minutes."]}}